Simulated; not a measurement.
{"series": "dissociative adsorption, as the crystal changes (reaction: As(CH₃)₃(g) → As(CH₃)₂* + CH₃*; face: (110); cover of the other sites: none; site: two bonded surface atoms)", "what_changes": "the crystal", "about": "These values are gathered from the members' own records, and the series may have further members that aren't given here. A pair of members is compared in the methods that have both. The methods disagree on it if two put it in opposite orders, each by more than any stated margin, and it's otherwise too close to tell if one is within that margin. Signs are counted likewise. A percentage is null where the mean size is within the margin. Agreement between methods doesn't show that they're right.", "quantities": [{"quantity": "the barrier from the lowest earlier minimum on the surface to the saddle, in eV", "methods_and_checks": ["Plane-wave PAW DFT on slabs in VASP 6.6.1, with no zero-point terms. A learned potential proposed the structures, r²SCAN+rVV10 converged them, and any other method is a single point on those. This sort of step missed our check against measurements. Against 3 measured activation energies of hydrides' and HCl's sticking on Si(001) and Ge(001), with zero-point terms added and the lowest of our mechanisms for each, r²SCAN+rVV10 was off by 0.33 eV on average (98% of their mean size), and too low in each. On the same structures the error was 0.26 eV (77%) in HSE06-D3(BJ), 0.21 eV (62%) in rev-vdW-DF2, 0.19 eV (57%) in RPBE. An apparent activation energy of sticking is only a rough measure of the saddle's energy from the gas. These checks, and any counts of repeated searches, are from calculations in our DFT code, another code. On our DFT code's structures for 81 cases, VASP's barriers and energies differed from that code's by a mean 0.016 eV in r²SCAN+rVV10 (1.4% of their mean size), by 0.009 eV or less in HSE06-D3(BJ) and RPBE (under 1%), and by 0.031 eV in rev-vdW-DF2 (3%). In the 38 quickest of 64 cases that were repeated whole, r²SCAN+rVV10's values differed by a median 0.013 eV (1%). But three of those searches ended with another path or site, and had values up to fourfold, or 1.5 eV, apart. RPBE has no dispersion term, so can put a state that dispersion binds, as it does a large adsorbed molecule, far too high. The methods' agreement is therefore also counted without it."], "members": [{"member": "AlAs, at two bonded surface atoms (bare Al and bare As)", "note": "In its lowest product a fragment is also bonded to a further atom of the surface, and other members may have missed such a form.", "r²SCAN+rVV10": 2.02, "HSE06-D3(BJ)": 2.22, "rev-vdW-DF2": 1.85, "RPBE": 1.99}, {"member": "GaP, at two bonded surface atoms (bare Ga and bare P)", "note": "Its own record lists a doubt.", "r²SCAN+rVV10": 2.54, "HSE06-D3(BJ)": 2.68, "rev-vdW-DF2": 2.32, "RPBE": 2.33}, {"member": "InP, at two bonded surface atoms (bare In and bare P)", "note": "Its own record lists a doubt.", "r²SCAN+rVV10": 2.61, "HSE06-D3(BJ)": 2.74, "rev-vdW-DF2": 2.39, "RPBE": 2.51}], "agreement": {"margin": 0.03, "all methods but RPBE": {"on_each_member's_sign": {"agree": 3, "disagree": 0}, "on_each_pair's_order": {"agree": 3, "disagree": 0}}, "all methods": {"on_each_member's_sign": {"agree": 3, "disagree": 0}, "on_each_pair's_order": {"agree": 3, "disagree": 0}}, "HSE06-D3(BJ) against r²SCAN+rVV10": {"on_each_member's_sign": {"agree": 3, "disagree": 0}, "on_each_pair's_order": {"agree": 3, "disagree": 0}, "mean_difference": 0.157, "mean_absolute_difference_as_percent_of_the_mean_size": 6.6, "mean_absolute_difference_in_changes_between_members_as_percent_of_their_mean_size": 11.9}, "rev-vdW-DF2 against r²SCAN+rVV10": {"on_each_member's_sign": {"agree": 3, "disagree": 0}, "on_each_pair's_order": {"agree": 3, "disagree": 0}, "mean_difference": -0.203, "mean_absolute_difference_as_percent_of_the_mean_size": 8.5, "mean_absolute_difference_in_changes_between_members_as_percent_of_their_mean_size": 8.5}, "RPBE against r²SCAN+rVV10": {"on_each_member's_sign": {"agree": 3, "disagree": 0}, "on_each_pair's_order": {"agree": 3, "disagree": 0}, "mean_difference": -0.113, "mean_absolute_difference_as_percent_of_the_mean_size": 4.7, "mean_absolute_difference_in_changes_between_members_as_percent_of_their_mean_size": 30.5}}}, {"quantity": "the largest rise on the whole way from the reactants to the products, any desorption included, in eV", "methods_and_checks": ["Plane-wave PAW DFT on slabs in VASP 6.6.1, with no zero-point terms. A learned potential proposed the structures, r²SCAN+rVV10 converged them, and any other method is a single point on those. This sort of step missed our check against measurements. Against 3 measured activation energies of hydrides' and HCl's sticking on Si(001) and Ge(001), with zero-point terms added and the lowest of our mechanisms for each, r²SCAN+rVV10 was off by 0.33 eV on average (98% of their mean size), and too low in each. On the same structures the error was 0.26 eV (77%) in HSE06-D3(BJ), 0.21 eV (62%) in rev-vdW-DF2, 0.19 eV (57%) in RPBE. An apparent activation energy of sticking is only a rough measure of the saddle's energy from the gas. These checks, and any counts of repeated searches, are from calculations in our DFT code, another code. On our DFT code's structures for 81 cases, VASP's barriers and energies differed from that code's by a mean 0.016 eV in r²SCAN+rVV10 (1.4% of their mean size), by 0.009 eV or less in HSE06-D3(BJ) and RPBE (under 1%), and by 0.031 eV in rev-vdW-DF2 (3%). In the 38 quickest of 64 cases that were repeated whole, r²SCAN+rVV10's values differed by a median 0.013 eV (1%). But three of those searches ended with another path or site, and had values up to fourfold, or 1.5 eV, apart. RPBE has no dispersion term, so can put a state that dispersion binds, as it does a large adsorbed molecule, far too high. The methods' agreement is therefore also counted without it."], "members": [{"member": "AlAs, at two bonded surface atoms (bare Al and bare As)", "note": "In its lowest product a fragment is also bonded to a further atom of the surface, and other members may have missed such a form.", "r²SCAN+rVV10": 2.02, "HSE06-D3(BJ)": 2.22, "rev-vdW-DF2": 1.85, "RPBE": 1.99}, {"member": "GaP, at two bonded surface atoms (bare Ga and bare P)", "note": "Its own record lists a doubt.", "r²SCAN+rVV10": 2.54, "HSE06-D3(BJ)": 2.68, "rev-vdW-DF2": 2.32, "RPBE": 2.33}, {"member": "InP, at two bonded surface atoms (bare In and bare P)", "note": "Its own record lists a doubt.", "r²SCAN+rVV10": 2.61, "HSE06-D3(BJ)": 2.74, "rev-vdW-DF2": 2.39, "RPBE": 2.51}], "agreement": {"margin": 0.03, "all methods but RPBE": {"on_each_member's_sign": {"agree": 3, "disagree": 0}, "on_each_pair's_order": {"agree": 3, "disagree": 0}}, "all methods": {"on_each_member's_sign": {"agree": 3, "disagree": 0}, "on_each_pair's_order": {"agree": 3, "disagree": 0}}, "HSE06-D3(BJ) against r²SCAN+rVV10": {"on_each_member's_sign": {"agree": 3, "disagree": 0}, "on_each_pair's_order": {"agree": 3, "disagree": 0}, "mean_difference": 0.157, "mean_absolute_difference_as_percent_of_the_mean_size": 6.6, "mean_absolute_difference_in_changes_between_members_as_percent_of_their_mean_size": 11.9}, "rev-vdW-DF2 against r²SCAN+rVV10": {"on_each_member's_sign": {"agree": 3, "disagree": 0}, "on_each_pair's_order": {"agree": 3, "disagree": 0}, "mean_difference": -0.203, "mean_absolute_difference_as_percent_of_the_mean_size": 8.5, "mean_absolute_difference_in_changes_between_members_as_percent_of_their_mean_size": 8.5}, "RPBE against r²SCAN+rVV10": {"on_each_member's_sign": {"agree": 3, "disagree": 0}, "on_each_pair's_order": {"agree": 3, "disagree": 0}, "mean_difference": -0.113, "mean_absolute_difference_as_percent_of_the_mean_size": 4.7, "mean_absolute_difference_in_changes_between_members_as_percent_of_their_mean_size": 30.5}}}, {"quantity": "the saddle's energy from the gas, in eV", "methods_and_checks": ["Plane-wave PAW DFT on slabs in VASP 6.6.1, with no zero-point terms. A learned potential proposed the structures, r²SCAN+rVV10 converged them, and any other method is a single point on those. This sort of step missed our check against measurements. Against 3 measured activation energies of hydrides' and HCl's sticking on Si(001) and Ge(001), with zero-point terms added and the lowest of our mechanisms for each, r²SCAN+rVV10 was off by 0.33 eV on average (98% of their mean size), and too low in each. On the same structures the error was 0.26 eV (77%) in HSE06-D3(BJ), 0.21 eV (62%) in rev-vdW-DF2, 0.19 eV (57%) in RPBE. An apparent activation energy of sticking is only a rough measure of the saddle's energy from the gas. These checks, and any counts of repeated searches, are from calculations in our DFT code, another code. On our DFT code's structures for 81 cases, VASP's barriers and energies differed from that code's by a mean 0.016 eV in r²SCAN+rVV10 (1.4% of their mean size), by 0.009 eV or less in HSE06-D3(BJ) and RPBE (under 1%), and by 0.031 eV in rev-vdW-DF2 (3%). In the 38 quickest of 64 cases that were repeated whole, r²SCAN+rVV10's values differed by a median 0.013 eV (1%). But three of those searches ended with another path or site, and had values up to fourfold, or 1.5 eV, apart. RPBE has no dispersion term, so can put a state that dispersion binds, as it does a large adsorbed molecule, far too high. The methods' agreement is therefore also counted without it."], "members": [{"member": "AlAs, at two bonded surface atoms (bare Al and bare As)", "note": "In its lowest product a fragment is also bonded to a further atom of the surface, and other members may have missed such a form.", "r²SCAN+rVV10": 0.64, "HSE06-D3(BJ)": 0.62, "rev-vdW-DF2": 0.66, "RPBE": 1.57}, {"member": "GaP, at two bonded surface atoms (bare Ga and bare P)", "note": "Its own record lists a doubt.", "r²SCAN+rVV10": 1.26, "HSE06-D3(BJ)": 1.19, "rev-vdW-DF2": 1.23, "RPBE": 2.07}, {"member": "InP, at two bonded surface atoms (bare In and bare P)", "note": "Its own record lists a doubt.", "r²SCAN+rVV10": 1.43, "HSE06-D3(BJ)": 1.37, "rev-vdW-DF2": 1.39, "RPBE": 2.25}], "agreement": {"margin": 0.03, "all methods but RPBE": {"on_each_member's_sign": {"agree": 3, "disagree": 0}, "on_each_pair's_order": {"agree": 3, "disagree": 0}}, "all methods": {"on_each_member's_sign": {"agree": 3, "disagree": 0}, "on_each_pair's_order": {"agree": 3, "disagree": 0}}, "HSE06-D3(BJ) against r²SCAN+rVV10": {"on_each_member's_sign": {"agree": 3, "disagree": 0}, "on_each_pair's_order": {"agree": 3, "disagree": 0}, "mean_difference": -0.05, "mean_absolute_difference_as_percent_of_the_mean_size": 4.5, "mean_absolute_difference_in_changes_between_members_as_percent_of_their_mean_size": 6.3}, "rev-vdW-DF2 against r²SCAN+rVV10": {"on_each_member's_sign": {"agree": 3, "disagree": 0}, "on_each_pair's_order": {"agree": 3, "disagree": 0}, "mean_difference": -0.0167, "mean_absolute_difference_as_percent_of_the_mean_size": 2.7, "mean_absolute_difference_in_changes_between_members_as_percent_of_their_mean_size": 7.6}, "RPBE against r²SCAN+rVV10": {"on_each_member's_sign": {"agree": 3, "disagree": 0}, "on_each_pair's_order": {"agree": 3, "disagree": 0}, "mean_difference": 0.853, "mean_absolute_difference_as_percent_of_the_mean_size": 76.9, "mean_absolute_difference_in_changes_between_members_as_percent_of_their_mean_size": 15.2}}}, {"quantity": "the adsorption energy, in eV", "methods_and_checks": ["Plane-wave PAW DFT on slabs in VASP 6.6.1, with no zero-point terms. A learned potential proposed the structures, r²SCAN+rVV10 converged them, and any other method is a single point on those. This sort of step missed our check against measurements. Against 3 measured activation energies of hydrides' and HCl's sticking on Si(001) and Ge(001), with zero-point terms added and the lowest of our mechanisms for each, r²SCAN+rVV10 was off by 0.33 eV on average (98% of their mean size), and too low in each. On the same structures the error was 0.26 eV (77%) in HSE06-D3(BJ), 0.21 eV (62%) in rev-vdW-DF2, 0.19 eV (57%) in RPBE. An apparent activation energy of sticking is only a rough measure of the saddle's energy from the gas. These checks, and any counts of repeated searches, are from calculations in our DFT code, another code. On our DFT code's structures for 81 cases, VASP's barriers and energies differed from that code's by a mean 0.016 eV in r²SCAN+rVV10 (1.4% of their mean size), by 0.009 eV or less in HSE06-D3(BJ) and RPBE (under 1%), and by 0.031 eV in rev-vdW-DF2 (3%). In the 38 quickest of 64 cases that were repeated whole, r²SCAN+rVV10's values differed by a median 0.013 eV (1%). But three of those searches ended with another path or site, and had values up to fourfold, or 1.5 eV, apart. RPBE has no dispersion term, so can put a state that dispersion binds, as it does a large adsorbed molecule, far too high. The methods' agreement is therefore also counted without it."], "members": [{"member": "AlAs, at two bonded surface atoms (bare Al and bare As)", "note": "In its lowest product a fragment is also bonded to a further atom of the surface, and other members may have missed such a form.", "r²SCAN+rVV10": -1.38, "HSE06-D3(BJ)": -1.6, "rev-vdW-DF2": -1.18, "RPBE": -0.42}, {"member": "GaP, at two bonded surface atoms (bare Ga and bare P)", "note": "Its own record lists a doubt.", "r²SCAN+rVV10": -1.28, "HSE06-D3(BJ)": -1.49, "rev-vdW-DF2": -1.09, "RPBE": -0.26}, {"member": "InP, at two bonded surface atoms (bare In and bare P)", "note": "Its own record lists a doubt.", "r²SCAN+rVV10": -1.17, "HSE06-D3(BJ)": -1.38, "rev-vdW-DF2": -1.0, "RPBE": -0.26}], "agreement": {"margin": 0.03, "all methods but RPBE": {"on_each_member's_sign": {"agree": 3, "disagree": 0}, "on_each_pair's_order": {"agree": 3, "disagree": 0}}, "all methods": {"on_each_member's_sign": {"agree": 3, "disagree": 0}, "on_each_pair's_order": {"agree": 2, "disagree": 0, "too_close_to_tell": 1}}, "HSE06-D3(BJ) against r²SCAN+rVV10": {"on_each_member's_sign": {"agree": 3, "disagree": 0}, "on_each_pair's_order": {"agree": 3, "disagree": 0}, "mean_difference": -0.213, "mean_absolute_difference_as_percent_of_the_mean_size": 16.7, "mean_absolute_difference_in_changes_between_members_as_percent_of_their_mean_size": 4.8}, "rev-vdW-DF2 against r²SCAN+rVV10": {"on_each_member's_sign": {"agree": 3, "disagree": 0}, "on_each_pair's_order": {"agree": 3, "disagree": 0}, "mean_difference": 0.187, "mean_absolute_difference_as_percent_of_the_mean_size": 14.6, "mean_absolute_difference_in_changes_between_members_as_percent_of_their_mean_size": 14.3}, "RPBE against r²SCAN+rVV10": {"on_each_member's_sign": {"agree": 3, "disagree": 0}, "on_each_pair's_order": {"agree": 2, "disagree": 0, "too_close_to_tell": 1}, "mean_difference": 0.963, "mean_absolute_difference_as_percent_of_the_mean_size": 75.5, "mean_absolute_difference_in_changes_between_members_as_percent_of_their_mean_size": 52.4}}}, {"quantity": "the reaction energy, in eV", "methods_and_checks": ["Plane-wave PAW DFT on slabs in VASP 6.6.1, with no zero-point terms. A learned potential proposed the structures, r²SCAN+rVV10 converged them, and any other method is a single point on those. This sort of step missed our check against measurements. Against 3 measured activation energies of hydrides' and HCl's sticking on Si(001) and Ge(001), with zero-point terms added and the lowest of our mechanisms for each, r²SCAN+rVV10 was off by 0.33 eV on average (98% of their mean size), and too low in each. On the same structures the error was 0.26 eV (77%) in HSE06-D3(BJ), 0.21 eV (62%) in rev-vdW-DF2, 0.19 eV (57%) in RPBE. An apparent activation energy of sticking is only a rough measure of the saddle's energy from the gas. These checks, and any counts of repeated searches, are from calculations in our DFT code, another code. On our DFT code's structures for 81 cases, VASP's barriers and energies differed from that code's by a mean 0.016 eV in r²SCAN+rVV10 (1.4% of their mean size), by 0.009 eV or less in HSE06-D3(BJ) and RPBE (under 1%), and by 0.031 eV in rev-vdW-DF2 (3%). In the 38 quickest of 64 cases that were repeated whole, r²SCAN+rVV10's values differed by a median 0.013 eV (1%). But three of those searches ended with another path or site, and had values up to fourfold, or 1.5 eV, apart. RPBE has no dispersion term, so can put a state that dispersion binds, as it does a large adsorbed molecule, far too high. The methods' agreement is therefore also counted without it."], "members": [{"member": "AlAs, at two bonded surface atoms (bare Al and bare As)", "note": "In its lowest product a fragment is also bonded to a further atom of the surface, and other members may have missed such a form.", "r²SCAN+rVV10": -1.43, "HSE06-D3(BJ)": -1.68, "rev-vdW-DF2": -1.29, "RPBE": -0.35}, {"member": "GaP, at two bonded surface atoms (bare Ga and bare P)", "note": "Its own record lists a doubt.", "r²SCAN+rVV10": -1.26, "HSE06-D3(BJ)": -1.51, "rev-vdW-DF2": -1.12, "RPBE": -0.03}, {"member": "InP, at two bonded surface atoms (bare In and bare P)", "note": "Its own record lists a doubt.", "r²SCAN+rVV10": -1.06, "HSE06-D3(BJ)": -1.3, "rev-vdW-DF2": -0.94, "RPBE": -0.01}], "agreement": {"margin": 0.03, "all methods but RPBE": {"on_each_member's_sign": {"agree": 3, "disagree": 0}, "on_each_pair's_order": {"agree": 3, "disagree": 0}}, "all methods": {"on_each_member's_sign": {"agree": 1, "disagree": 0, "too_close_to_tell": 2}, "on_each_pair's_order": {"agree": 2, "disagree": 0, "too_close_to_tell": 1}}, "HSE06-D3(BJ) against r²SCAN+rVV10": {"on_each_member's_sign": {"agree": 3, "disagree": 0}, "on_each_pair's_order": {"agree": 3, "disagree": 0}, "mean_difference": -0.247, "mean_absolute_difference_as_percent_of_the_mean_size": 19.7, "mean_absolute_difference_in_changes_between_members_as_percent_of_their_mean_size": 2.7}, "rev-vdW-DF2 against r²SCAN+rVV10": {"on_each_member's_sign": {"agree": 3, "disagree": 0}, "on_each_pair's_order": {"agree": 3, "disagree": 0}, "mean_difference": 0.133, "mean_absolute_difference_as_percent_of_the_mean_size": 10.7, "mean_absolute_difference_in_changes_between_members_as_percent_of_their_mean_size": 5.4}, "RPBE against r²SCAN+rVV10": {"on_each_member's_sign": {"agree": 1, "disagree": 0, "too_close_to_tell": 2}, "on_each_pair's_order": {"agree": 2, "disagree": 0, "too_close_to_tell": 1}, "mean_difference": 1.12, "mean_absolute_difference_as_percent_of_the_mean_size": 89.6, "mean_absolute_difference_in_changes_between_members_as_percent_of_their_mean_size": 48.6}}}]}